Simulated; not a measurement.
{"formula": "TiW2Se2S4", "space_group": "P3m1", "property": "relaxed structure and formation energy", "method": {"name": "r²SCAN+rVV10", "program": "our DFT code", "known_error": "On layered crystals in our tests, it missed measured formation enthalpies by 0.08 eV per atom and volumes by 1.9% on average. Its competing phases and elements may have used any of our builds. Put on one zero, their energies agreed within 0.13 meV per atom in nine of ten, but about one magnetic run in fifty ended in another state."}, "notes": ["A learned potential took the relaxation's first steps, and DFT finished it. No distortion of lower symmetry was looked for, except any that an order of spins or orbitals brings, so the crystal may be unstable against one.", "The values with spin–orbit coupling rest on a further run, with no atom moved. All the others leave it out. In our tests on six compounds, our DFT code and VASP differed by 0.01 eV per atom on average in the coupling's effect on the formation energy.", "The hull is built from a list of measured and predicted phases of these elements, in the same method. Most of those were relaxed by a learned potential and then loosely by DFT, which in a few left the potential's cell as it was.", "In our tests the cohesive energies of 22 transition metals missed by 0.4 eV per atom on average, and a compound carries its elements' errors in proportion.", "A label such as W1 counts that element's sites, in the structure's order.", "Our list of phases has no other structure of this formula, so none was compared."], "caution": "Some of these results are doubtful; see the notes after them.", "structure": {"cell": {"a": 3.255, "c": 19.455}, "sites": [["Ti", "1a", 0, 0, 0], ["W", "1a", 0, 0, 0.3545], ["W", "1b", "1/3", "2/3", 0.6717], ["Se", "1b", "1/3", "2/3", 0.0853], ["Se", "1b", "1/3", "2/3", 0.9146], ["S", "1a", 0, 0, 0.5929], ["S", "1a", 0, 0, 0.7506], ["S", "1b", "1/3", "2/3", 0.2756], ["S", "1b", "1/3", "2/3", 0.4334]], "relaxed_in": "r²SCAN+rVV10", "before_relaxation": {"source": "a calculated one from the Alexandria database", "space_group": "P3m1", "cell": {"a": 3.269, "c": 21.368}, "sites": [["Ti", "1a", 0, 0, 0], ["W", "1a", 0, 0, 0.35], ["W", "1b", "1/3", "2/3", 0.6722], ["Se", "1b", "1/3", "2/3", 0.0789], ["Se", "1b", "1/3", "2/3", 0.9211], ["S", "1a", 0, 0, 0.5999], ["S", "1a", 0, 0, 0.7445], ["S", "1b", "1/3", "2/3", 0.2777], ["S", "1b", "1/3", "2/3", 0.4223]]}}, "values": {"formation_energy_eV_per_atom": -0.937, "energy_above_hull_meV_per_atom": 108, "cohesive_energy_eV_per_atom": 5.32, "band_gap_eV": 0.0, "states_at_fermi_level_per_eV_per_atom": 0.07, "unenhanced_sommerfeld_coefficient_mJ_per_K2_per_mol_of_atoms": 0.16, "density_g_per_cm3": 6.53, "volume_Å3_per_atom": 19.83, "magnetic_order": "none", "formation_energy_with_spin_orbit_eV_per_atom": -0.921, "band_gap_with_spin_orbit_eV": 0.0, "states_at_fermi_level_with_spin_orbit_per_eV_per_atom": 0.07, "dimensions_of_bonding": 2, "is_polar": true, "nearest_neighbours_Å": {"W–S": 2.43, "Ti–Se": 2.51}, "neighbours": {"Ti": "6 Se at 2.51 Å and 6 Ti at 3.26 Å [TiSe₆ trigonal prism]", "W1 and W2": "6 S at 2.43 Å and 6 W at 3.26 Å [WS₆ trigonal prism]", "Se1 and Se2": "3 Ti at 2.51 Å", "S1, S2, S3 and S4": "3 W at 2.43 Å"}, "lowest_mixture_of_other_formulas": [{"formula": "WS2", "space_group": "P6_3/mmc", "share_of_atoms": 0.667, "formation_energy_eV_per_atom": -0.916, "structure_is_from": "the Materials Project"}, {"formula": "TiSe2", "space_group": "P-3m1", "share_of_atoms": 0.333, "formation_energy_eV_per_atom": -1.304, "structure_is_from": "the Materials Project"}], "energy_above_that_mixture_meV_per_atom": 108}, "notes_on_the_results": {"notes": ["The states at the Fermi level are averaged over about 0.1 eV. Its bands overlap so little that this average may be what gives it most of them, so they and the Sommerfeld coefficient are only rough.", "Through its 6 Se, Ti shares edges with 6 Ti. Through its 6 S, each W shares edges with 6 W.", "The strongest bonds, judged by their lengths, form layers, and the shortest contact between those is S–S at 3.63 Å.", "The formation energy is relative to ω-Ti (lower in r²SCAN+rVV10 than its usual form), bcc W, trigonal Se and orthorhombic S₈.", "No lower state came from starting with parallel spins.", "It has no gap, as the valence and conduction bands overlap, by at least 0.06 eV.", "With spin–orbit coupling it has no gap, as the valence and conduction bands overlap by at least 0.04 eV. Without it there is none, as they overlap by at least 0.06 eV. The two overlaps come from different k-points, so a change in them needn't all be the coupling's.", "Its bands, in r²SCAN+rVV10, touch or overlap only slightly, and that functional can close a real gap."]}, "run_times": {"relaxation_and_ground_state": ["The learned potential PET-MAD, first guess at the structure, which DFT may not use (9 atoms): 14 s on 4 vCPUs (Intel Xeon).", "Our DFT code, r²SCAN+rVV10 single point, 4 runs (9 atoms): from 10 s (225 k-points, light settings) to 19 s (98 k-points, spin-polarised) on 4 vCPUs, summing to 62 s.", "Our DFT code, r²SCAN+rVV10 relaxation, 3 runs (9 atoms): from 7 s (288 k-points, 2 steps) to 16 s (288 k-points, 7 steps) on 16 vCPUs (AMD EPYC), summing to 32 s.", "Our DFT code, r²SCAN+rVV10 single point with band energies, 2 runs (9 atoms, 288 k-points): 15 s (bands at 172 k-points) and 16 s (bands at 502 k-points) on 16 vCPUs.", "Our DFT code, r²SCAN+rVV10 single point with band energies (9 atoms, 288 k-points, bands at 27 k-points): 20 s on 4 vCPUs (Intel Xeon).", "Our DFT code, r²SCAN+rVV10 single point with density of states (9 atoms, 144 k-points, 1,152-point k-mesh for the density of states): 9 s on 16 vCPUs (AMD EPYC).", "Our DFT code, r²SCAN+rVV10+SOC single point with density of states (9 atoms, 144 k-points, 1,152-point k-mesh for the density of states): 19 s on 16 vCPUs (AMD EPYC).", "Our DFT code, r²SCAN+rVV10+SOC single point with band energies (9 atoms, 144 k-points, bands at 11 k-points): 10 s on 16 vCPUs (AMD EPYC).", "Together these used 33 vCPU-minutes."]}}